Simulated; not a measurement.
{"property": "segregation of a dopant, solute or vacancy to a planar fault", "host": "Zr", "host_structure": "hcp", "fault": "I2 stacking fault on (0 0 0 1)", "guest": "Mo on a site of Zr", "series": ["Guests on sites of Zr at the I2 stacking fault on (0 0 0 1) in hcp Zr"], "definition": "A segregation energy is that of the cell with the guest at a site, less that with it at the reference, 11.6 Å from the fault's middle. A negative one means that the fault binds the guest.", "method": "r²SCAN, with plane waves and PAW, in a fixed periodic cell of 120 sites, in which the faults lie 26 Å apart and the guest 11.2 Å from its images. The learned potential PET-MAD, which knows no charge, relaxed 12 starts, with the guest or its neighbours pushed off each site. r²SCAN relaxed every atom, from each ideal site, keeping each start's symmetry. The plane waves faded out smoothly about a cutoff of 450 eV, with Gaussian smearing of 0.2 eV, and energies are taken to zero width. It was relaxed on 3×3×1 k-points, and its energy is on 6×6×2. The DFT code's search for lower electronic states ran on each final structure, on the coarser mesh, and included magnetic ones. PBEsol and RPBE repeated the main sites as single points on r²SCAN's structures, at 300 and 300 eV. The structures were scaled by 0.986 for PBEsol and 1.007 for RPBE, which brings the pure host to that functional's own volume. There is no spin–orbit coupling, and no vibration or temperature. Neighbours are listed out to 3.89 Å, or to 1.22 times the nearest one's distance if that is more. As the guest left the centre of a far site, it was also pushed that way at each site where it had stayed at the centre, and the opposite way to its move at every site, and relaxed again.", "known_errors": "No segregation energy has been checked directly. The changes that they imply in an intrinsic fault's energy missed their check against four measured alloys of Cu and Ag, with 5 to 10% of solute: all fell, as measured, but the median error was 75% (8 mJ/m²), and the three of Cu fell too far. Wider or longer cells, or denser k-meshes, moved the energies of ten substitutional solutes in nonmagnetic elemental metals by 0.005 eV (5%) on average, and at most by 0.02. Larger cells weren't tried in compounds. A search with three times the starts and no symmetry changed one of 13 cases drawn at random, none of them an interstitial, by over 0.01 eV. That was Ni in TiN, by 0.06, which can leave its site in several directions. A metal's expansion is an estimate, corrected by the finer mesh's stress and a guessed stiffness, and can differ by 0.05 Å from its relaxed structure's.", "doubts": ["Some of these results are doubtful; see the notes after them."], "segregation_energy_on_the_site_nearest_the_fault's_middle_eV": {"r2SCAN": -0.117, "PBEsol": -0.046, "RPBE": -0.066}, "agreement": "The methods agree on the sign. They span 0.071, or 93% of their mean size.", "lowest_site_near_the_fault": {"height_ang": -3.88, "segregation_energy_eV": {"r2SCAN": -0.173, "PBEsol": -0.196, "RPBE": -0.14}}, "sites": [{"height_ang": -1.29, "segregation_energy_eV": {"r2SCAN": -0.117, "PBEsol": -0.046, "RPBE": -0.066}, "r2SCAN": {"without_the_guest": {"stacking": "cubic", "neighbours_ang": "6 Zr at 3.195, 6 Zr at 3.245"}, "neighbours_ang": "2 Zr at 3.065, 1 Zr at 3.088, 2 Zr at 3.096, 1 Zr at 3.150, 2 Zr at 3.206, 2 Zr at 3.213, 2 Zr at 3.229", "move_off_the_site_ang": 0.03, "segregation_on_the_coarser_mesh_eV": -0.111}}, {"height_ang": -3.88, "segregation_energy_eV": {"r2SCAN": -0.173, "PBEsol": -0.196, "RPBE": -0.14}, "r2SCAN": {"without_the_guest": {"stacking": "hexagonal", "neighbours_ang": "6 Zr at 3.195, 6 Zr at 3.245"}, "neighbours_ang": "2 Zr at 2.869, 2 Zr at 2.939, 2 Zr at 2.951, 2 Zr at 3.338, 2 Zr at 3.362, 1 Zr at 3.488, 1 Zr at 3.599", "move_off_the_site_ang": 0.52, "segregation_on_the_coarser_mesh_eV": -0.201}}, {"height_ang": -9.04, "segregation_energy_eV": {"r2SCAN": 0.0}, "r2SCAN": {"without_the_guest": {"stacking": "hexagonal", "neighbours_ang": "6 Zr at 3.185, 6 Zr at 3.245"}, "neighbours_ang": "2 Zr at 2.915, 4 Zr at 2.992, 2 Zr at 3.273, 1 Zr at 3.372, 1 Zr at 3.387, 2 Zr at 3.451", "move_off_the_site_ang": 0.42, "segregation_on_the_coarser_mesh_eV": -0.003}}, {"height_ang": -11.62, "role": "the reference", "stands_at_eV": 0.0, "r2SCAN": {"without_the_guest": {"stacking": "hexagonal", "neighbours_ang": "6 Zr at 3.187, 6 Zr at 3.245"}, "neighbours_ang": "2 Zr at 2.917, 2 Zr at 2.994, 2 Zr at 3.001, 2 Zr at 3.266, 2 Zr at 3.375, 2 Zr at 3.453", "move_off_the_site_ang": 0.41}}], "change_in_the_fault's_energy_for_each_percent_of_those_sites_mJ_per_m2": {"about": "It's an estimate for dilute guests spread at random, with no segregation. One part sums the energies on the 4 atomic planes of Zr nearest the fault, and is uncertain by about 0.4, from the reference alone. The other is from the clean fault's energies in the DFT code under biaxial strains of ±2%, as each per cent changes the lattice by −0.131%, taken as alike along all axes.", "r2SCAN": -11.3, "its_parts": {"from_the_sites": -10.2, "from_the_lattice": -1.1}}, "relaxation_volume_at_the_reference_from_the_cell's_pressure_r2SCAN_ang3": -9.3, "clean_fault_r2SCAN": {"energy_mJ_per_m2": 286, "expansion_along_the_normal_ang": 0.04, "volume_for_each_site_ang3": 23.54}, "perfect_crystal_r2SCAN": {"space_group": "P6_3/mmc (194)", "unstrained_cell_to_which_the_indices_refer": {"a_ang": 3.245, "b_ang": 3.245, "c_ang": 5.155, "alpha": 90.0, "beta": 90.0, "gamma": 120.0}, "bulk_modulus_at_fixed_shape_and_sites_GPa": 95}, "structures_r2SCAN": {"about": "The atoms are those nearest the guest, in Å from it, with z along the fault's normal.", "cell_ang": [[9.734, -5.62, 0.0], [0.0, 11.24, 0.0], [-1.622, -0.937, 25.819]], "at_a_height_of_-1.29_ang": ["Mo 0.000 0.000 0.000", "Zr 0.043 -1.805 2.477", "Zr -1.542 0.939 2.477", "Zr -1.535 -0.886 -2.529", "Zr 1.564 -0.886 -2.521", "Zr 0.015 1.797 -2.521", "Zr 1.642 0.948 2.515", "Zr -1.603 -2.777 -0.024", "Zr -3.206 0.000 -0.024", "Zr 1.606 2.783 -0.013", "Zr 3.213 0.000 -0.013", "Zr 1.629 -2.788 -0.022", "Zr -1.600 2.805 -0.022", "Zr -3.227 -1.863 2.586", "Zr 0.014 -3.778 -2.598", "Zr -3.265 1.901 -2.598", "Zr 3.309 -1.866 2.594", "Zr 0.039 3.798 2.594", "Zr 3.291 1.900 -2.595", "Zr 0.021 0.012 -5.155", "Zr -1.579 -0.911 5.125", "Zr 1.651 -0.914 5.132", "Zr 0.034 1.887 5.132", "Zr -1.589 -4.633 2.569", "Zr -4.807 0.940 2.569", "Zr 1.671 -4.635 2.573", "Zr -3.178 3.764 2.573", "Zr 3.266 -3.717 -2.580", "Zr -1.586 4.687 -2.580", "Zr 4.863 -0.945 -2.575"], "at_the_reference": ["Mo 0.000 0.000 0.000", "Zr 1.295 2.614 -0.005", "Zr 2.911 -0.186 -0.005", "Zr 1.204 -1.137 2.494", "Zr -0.383 1.611 2.494", "Zr 1.203 -1.136 -2.503", "Zr -0.383 1.610 -2.503", "Zr 1.260 -3.014 -0.005", "Zr -1.980 2.598 -0.005", "Zr -1.928 -1.113 2.534", "Zr -1.926 -1.112 -2.540", "Zr -1.844 -2.919 -0.005", "Zr -3.450 -0.138 -0.005", "Zr 2.884 1.665 2.547", "Zr 2.885 1.666 -2.556", "Zr -0.365 -3.993 2.590", "Zr -3.640 1.680 2.590", "Zr -0.364 -3.992 -2.598", "Zr -3.639 1.681 -2.598", "Zr -0.365 -0.211 5.113", "Zr -0.364 -0.210 -5.128", "Zr 4.560 2.633 -0.005", "Zr 4.503 -1.140 2.563", "Zr 1.264 4.470 2.563", "Zr 4.503 -1.139 -2.571", "Zr 1.265 4.469 -2.571", "Zr -0.352 5.420 -0.005", "Zr 4.518 -3.015 -0.005", "Zr 2.875 -3.931 2.573", "Zr -1.966 4.455 2.573"]}, "notes_on_the_results": {"doubts": ["The lowest form found isn't the same at every site, so a lower one may have been missed at some.", "The guest lies 0.41 Å off its site at the reference, and not every direction was tried at each site. "]}, "run_times": ["r²SCAN relaxation of the perfect crystal, in the DFT code (2 atoms): 15 s on 8 vCPUs (AMD EPYC).", "r²SCAN relaxation of a fault, with single points of it and of the perfect crystal, in the DFT code (10 atoms): 122 s on 16 vCPUs (AMD EPYC).", "a search of a guest's sites and forms on the learned potential PET-MAD (120 atoms): 33 s on 16 vCPUs (Intel Xeon).", "r²SCAN runs of the wide cell without a guest, in the DFT code, 2 runs (120 atoms): 197 to 317 s each on 16 vCPUs (AMD EPYC 9755, Intel Xeon).", "r²SCAN relaxation and single point of a guest at one site, in the DFT code, 8 runs (120 atoms): 2,103 to 3,234 s each on 16 vCPUs (AMD EPYC, Intel Xeon, Intel Xeon 6975P-C, Intel Xeon Platinum 8488C).", "PBEsol search for the perfect crystal's volume, in the DFT code (2 atoms): 27 s on 8 vCPUs (Intel Xeon).", "PBEsol single points on r²SCAN's structures, in the DFT code, 3 runs (120 atoms): 570 to 1,441 s each on 16 vCPUs (Intel Xeon 6975P-C, Intel Xeon Platinum 8259CL, Intel Xeon Platinum 8488C).", "RPBE search for the perfect crystal's volume, in the DFT code (2 atoms): 25 s on 8 vCPUs (Intel Xeon).", "RPBE single points on r²SCAN's structures, in the DFT code, 3 runs (120 atoms): 539 to 921 s each on 16 vCPUs (AMD EPYC, Intel Xeon 6975P-C, Intel Xeon Platinum 8488C)."]}